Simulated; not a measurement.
{"formula": "MgTaFe4", "space_group": "F-43m", "property": "optical response and colour of a metal", "method": {"name": "r²SCAN", "program": "dft", "known_error": "In our tests on 21 metals, its reflectance near 633 nm missed the measured one by 4 percentage points in the median, but by 19 to 28 in copper, TiN and AuAl₂, and in an earlier test by 38 in VN."}, "notes": ["The spectrum is that of independent particles, without local fields or spin–orbit coupling. The free electrons' damping isn't calculated, but taken as 0.1 eV. The transitions between bands are smeared by 0.1 eV, and their lifetimes, which would smooth peaks and dips, are left out.", "A reflectance is a flat surface's at normal incidence, and the colour is that of its mirror reflection in daylight. They and ε are means over polarisations. The film is free-standing and has that mean ε, and the sunlight is AM1.5G. The sphere is far smaller than the wavelength, and a value for a range is a mean over photon energy. The dip is the lowest clear local minimum from 390 to 750 nm, and its place is only rough.", "These are the figures of the magnetic order that is given, and can change much with that order. The plasma energy and colour can be far off if the moments are false.", "The lowest plasmon is taken as the first energy at which ε₁ rises through zero with an ε₂ under 2, or under 5 if that zero is sharp. The strongest peak of energy loss can lie far higher. Over 8 eV ε₁ often grazes zero, so the plasmon can be many eV wide, and another zero could have counted. Its energy hasn't been tested against measurement.", "The remaining notes are on the crystal's structure and ground state.", "r²SCAN puts the magnetic metals Cr, Fe and Co too low in energy beside many of their compounds, so one that has been made can seem unstable, most of all where that element is among its competing phases.", "The magnetic orders were compared without spin–orbit coupling, which is strong on Ta, and can change which is lowest.", "r²SCAN can give a metal moments that are too large, or that the real one lacks, and can choose the wrong order."], "values": {"unscreened_plasma_energy_of_free_electrons_eV": 3.32, "lowest_plasmon_eV": 19.17, "interband_onset_eV": null, "reflectance_percent": {"450 nm": 52, "550 nm": 60, "633 nm": 56, "650 nm": 56}, "permittivity_at_633_nm": {"ε1": 1.3, "ε2": 25}, "dip_in_reflectance": {"wavelength_nm": 420, "reflectance_percent": 50}, "interband_ε2": {"0.5 eV": 73, "0.75 eV": 60, "1 eV": 40, "1.25 eV": 37, "1.5 eV": 37, "2 eV": 25, "3 eV": 18, "5 eV": 8.8}, "colour_CIELAB": {"L*": 80, "a*": -2, "b*": 5, "C*": 6}, "sunlight_absorbed_by_an_opaque_piece_percent": 40, "daylight_through_a_10_nm_film_percent": 19, "absorption_of_a_small_sphere_in_water_um2_per_um3": {"400 to 700 nm": 13, "700 to 1350 nm": 4.1}, "mean_interband_ε2_from_800_to_2500_nm": 49}, "structure": {"cell": {"a": 6.836}, "sites": [["Mg", "4a", 0, 0, 0], ["Ta", "4c", 0.25, 0.25, 0.25], ["Fe", "16e", 0.6257, 0.6257, 0.6257]], "relaxed_in": "r²SCAN", "starting_structure": "a calculated one from the Alexandria database"}, "ground_state": {"method": "r²SCAN", "program": "dft", "energy_above_hull_meV_per_atom": 68, "magnetic_order": "ferrimagnetic"}, "notes_on_the_results": {"notes": ["The mean ε₁ first rises through zero at 0.41 eV, but with an ε₂ of 82 that is too damped to count as a plasmon. The lowest zero that is sharp, or has little loss, is the plasmon at 19.17 eV.", "Up to 8 eV, the mean ε₂ of the transitions between bands has a local peak of 4.4 at 7.5 eV. It is already over 1 at 0.3 eV, the lowest energy that is looked at, so no onset is given. A clear window, in which it stays under 1 just above the plasmon, is looked for only where the plasmon lies under 5 eV.", "The absorption of a small sphere of it in water has no strong, clear peak between 0.5 and 5 eV, but rises to 59 μm² per μm³ by 5 eV. The sphere's plasmon needs ε₁ near −3.5 and a small ε₂."]}, "run_times": {"this_property": ["r²SCAN single point with independent-particle optics (6 atoms, 10×10×10 k-mesh, 99 bands, k·p interpolation between the k-points, spin-polarised): 94 s on 4 vCPUs (Intel Xeon)."]}}